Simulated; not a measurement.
{"material": "amorphous Al₇₆Si₂₄ oxide", "family": "silicate glasses and oxynitrides", "design": {"base": "Al", "second": "Si", "second_percent": 24, "third": null, "third_percent": 0, "fourth": null, "fourth_percent": 0, "nitrogen": 0}, "nominal_atomic_percent": {"Al": 29.01, "O": 61.83, "Si": 9.16}, "method": "The learned potential PET-MAD-S 1.6 cooled 6 melts of about 99 atoms (starting temperature 3900 to 4400 K) at 85 to 97 K/ps, with its pressure corrected to DFT's, to 45% of their starting temperature, and then to 300 K in a few ps. r²SCAN+rVV10 then relaxed each glass's atoms and volume at 0 K. Springs kept the hot anions from pairing. So fast a quench leaves more disorder than a real glass has, and the composition may really crystallise or unmix. VASP then calculated the cells in r²SCAN+rVV10 at one k-point, without spin. A cell counts as relaxed if no force is over 0.15 eV/Å. A learned potential proposes how the ions follow a strain or a field, and directions in which it slides are pinned. That can leave one cell's modulus a fifth too high. The moduli are Voigt's averages, an upper bound. Neighbours are counted within 1.32 times the cation's usual distance to its three nearest anions, and their means are over the cations. The mean bond length averages each kind of bond's median. The formation energy is from the elements' crystals and molecules, whose runs had their own cutoff and k-meshes, with no correction. The electrons' responses are plain r²SCAN's. The spectrum is of independent electrons on a finer mesh, with the empty bands raised by HSE06's shift. Tauc's line is fitted where α is 30,000 to 200,000 per cm, and no gap is given where it ends well below the cells' lowest transitions. The index is at 633 nm, from ε∞ in a finite field, with that spectrum's dispersion.", "check_against_measurements": {"summary": "Against measurements on dense films and bulk glasses of oxides and oxynitrides, this method's mean error, and its root-mean-square error in a change, were: density 1% low and 5% (45 cases); Young's modulus 18% low and 21% (29 cases); index 1% high and 3% (34 cases); dielectric constant κ 3% low and 37% (76 cases); Tauc gap 13% low and 23% (31 cases, and 1 with no value). Over amorphous materials of all sorts, they were 1% high and 2% for 50 bond lengths, and 1% high and 13% for 53 coordination numbers. No formation energy or thermal conductivity was compared.", "properties": {"density": {"bar": "met", "least_change_taken_as_resolved": "12%"}, "Young's modulus": {"bar": "missed, with an error in a change of 21% (23% among films), against a bar of 11% and 64% for predicting no change", "least_change_taken_as_resolved": "26%"}, "refractive index": {"bar": "missed, with an error in a change of 4.1% among films, against a bar of 3.5% and 19% for predicting no change", "least_change_taken_as_resolved": "7%"}, "dielectric constant κ": {"bar": "missed, with an error in a change of 37% (45% among films), against a bar of 15% and 90% for predicting no change", "least_change_taken_as_resolved": "57%"}, "Tauc gap": {"bar": "missed, with an error in a change of 23%, against a bar of 9% and 39% for predicting no change", "least_change_taken_as_resolved": "26%"}, "mean bond length": {"bar": "missed, with an error in a change of 2.7% among films, against a bar of 2% and 22% for predicting no change", "least_change_taken_as_resolved": "4%"}, "mean coordination number": {"bar": "missed, with an error in a change of 13% (15% among films), against a bar of 10% and 69% for predicting no change", "least_change_taken_as_resolved": "17%"}}}, "density_g_per_cm3": {"mean": 3.0, "standard_error": 0.053, "cells": 6}, "youngs_modulus_gpa": {"mean": 140.711, "standard_error": 8.376, "cells": 6}, "refractive_index": {"mean": 1.644, "standard_error": 0.01, "cells": 4}, "static_dielectric_constant": {"mean": 8.117, "standard_error": 0.16, "cells": 4}, "tauc_gap_ev": {"mean": 5.829, "standard_error": 0.048, "cells": 4}, "mean_coordination": {"mean": 4.527, "standard_error": 0.023, "cells": 6}, "mean_bond_length_angstrom": {"mean": 1.78, "standard_error": 0.002, "cells": 6}, "formation_energy_ev_per_atom": {"mean": -3.141, "standard_error": 0.006, "cells": 6}, "reuss_lower_bound_on_youngs_modulus_gpa": 132.112, "neighbours": {"Al": {"O": {"number": 4.68, "median_distance_angstrom": 1.82}}, "O": {"Al": {"number": 2.199, "median_distance_angstrom": 1.82}, "Si": {"number": 0.596, "median_distance_angstrom": 1.632}}, "Si": {"O": {"number": 4.037, "median_distance_angstrom": 1.632}}}, "spectrum": {"note": "Near and below the gap it includes the defect states that so fast a quench leaves.", "photon_energy_ev": [4.8, 5.3, 5.8, 6.3, 6.8, 7.3, 7.8, 8.3, 8.8], "epsilon_2": [0.0, 0.002, 0.01, 0.041, 0.109, 0.277, 0.455, 0.606, 0.812]}, "notes_on_the_results": {"remarks": ["HSE06's highest filled and lowest empty levels at Γ, which may be a defect's, lie 5.18, 5.72, 5.89, 5.71 eV apart in the cells. It puts the six levels on each side of the gap 1.16 eV further apart, on average, than r²SCAN does.", "Tauc's line is fitted to the cells' mean r²SCAN spectrum of independent electrons, raised by that much, where α is 30,000 to 200,000 cm⁻¹. α first reaches 10,000 cm⁻¹ at 6.40 eV and 100,000 cm⁻¹ at 7.85 eV.", "The cells' own indices are 1.673, 1.627, 1.631, 1.645, and those cells' mean density is 3.049 g/cm³."]}, "run_times": ["melt and quench on the learned potential PET-MAD-S 1.6 (with VASP's single points, to correct its pressure), 4 runs (97 atoms): 5,185 to 6,052 s each on 4 vCPUs (AMD EPYC).", "r²SCAN+rVV10 relaxation in VASP, 6 runs (97 to 102 atoms): 172 to 378 s each on 16 vCPUs (AMD EPYC, Intel Xeon).", "r²SCAN response to a field in VASP, 4 runs (97 to 102 atoms): 363 to 684 s each on 16 vCPUs (AMD EPYC, Intel Xeon).", "r²SCAN+rVV10 force constants in VASP, 4 runs (97 to 102 atoms): 309 to 404 s each on 16 vCPUs (AMD EPYC, Intel Xeon).", "r²SCAN+rVV10 elastic constants in VASP, 6 runs (97 to 102 atoms): 539 to 933 s each on 16 vCPUs (AMD EPYC, Intel Xeon).", "HSE06 levels in VASP, 4 runs (97 to 102 atoms): 87 to 119 s each on 16 vCPUs (AMD EPYC, Intel Xeon).", "r²SCAN optical spectrum in VASP, 4 runs (97 to 102 atoms): 285 to 471 s each on 16 vCPUs (AMD EPYC, Intel Xeon).", "melt and quench on the learned potential PET-MAD-S 1.6, 2 runs (102 atoms): 2,827 to 3,025 s each on 4 vCPUs (Intel Xeon)."]}